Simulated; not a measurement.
{"property": "migration barrier of a dopant or an impurity", "host": "ZnS", "host_structure": "zinc-blende", "guest": "As", "defect": "interstitial As", "charge": -1, "unpaired_electrons": 0, "choice_of_charge": "A rough first look in r²SCAN tried the charges +3, +1, 0 and −1. This one was taken as the lowest of those over part of the gap. It needn't be the stable one at a given Fermi level.", "definition": "The highest point of the lowest path that was found on which the guest can travel without end in at least one direction, counted from the defect's lowest form (a form is a relaxed local minimum), at a fixed charge and spin. As for diffusion in equilibrium, the path needn't pass through that form, though a guest that starts there has to get out of it first. The guest may take a host atom's site while that atom stays beside it (within 3.3 Å for the lowest form, unless the path has a lower one, and about 4.7 Å on the way, or 0.3 Å more in the larger cell). It leaves out the energy to form the defect, and any trapping at others.", "method": "Plane-wave PAW DFT in our DFT code, on the host's r²SCAN lattice, with the supercell fixed and all atoms free. Forms were relaxed from many starts and joined by climbing-image elastic bands, in r²SCAN at 420 eV, in 64 sites with 2×2×2 k-points. The search then went on from its low forms and hops in 216 sites with one mean-value k-point. In all it took 119 relaxations and 91 bands in r²SCAN. r²SCAN's barrier is from single points on the deciding structures, at 520 eV with 2×2×2 k-points. HSE06's adds to each of those the change from r²SCAN to HSE06 in the 64-site cell, where both relaxed the forms and the bands. HSE06 had no search of its own. The barrier has no spin polarisation. Single points at 420 eV, with the searches' k-points, then tested the lowest form and the highest saddle against r²SCAN's triplet and, if that lay under 2.5 eV above, against a start with opposite spins. Warnings about magnetism can come from those. A charged cell has a uniform background, and no correction, which would nearly cancel in a barrier. There is no zero-point, thermal, spin–orbit or added dispersion term.", "known_errors": "Against measured barriers of interstitials, r²SCAN missed 13 in covalent semiconductors, mostly silicon, by 0.11 eV on average (at worst 0.75 too low); 5 of H, Li and He in TiO₂, SnO₂ and In₂O₃ by 0.42 eV on average (at worst 1.15 too low); and 10 loosely measured ones, most in nitrides, by 0.43 eV on average (at worst 1.15 too low). HSE06 did about as well. None was of a halogen or in HfO₂, ZrO₂ or Al₂O₃, and a measured barrier can include trapping or be along a harder direction. The search can miss a lower form or path. A second one, with other random starts and twice the effort, moved 3 of 97 barriers by over 0.1 eV. VASP, on the same structures, came within 0.02 eV of 18 r²SCAN barriers of closed-shell defects in hosts with a gap, on average, and 0.11 at worst.", "migration_barrier_eV": {"r2SCAN": 0.59, "HSE06": 0.58}, "r2SCAN_barrier_is_for_travel": "in all three dimensions", "directions": {"about": "These are r²SCAN's as relaxed, and those by extent count from form A. Directions and planes are in the conventional cell, and stand for their equivalents, which together may span more dimensions than one path does. All but the lowest had a lighter search, and so are upper bounds.", "r2SCAN_barriers_by_extent_of_travel_eV": {"in all three dimensions": 0.6}}, "path": {"about": "Structures and energies here are r²SCAN's as relaxed, before the final single points, and energies count from form A. A letter stands for all of a form's copies by symmetry, and a hop may be taken either way. Up to five of the lowest forms are listed, with those on the path. Other atoms than those named may lie well off their sites.", "forms": {"A": {"r2SCAN_energy_eV": 0.0, "is": "As on a site of S, with a displaced S atom 3.9 Å from it. Nearest to the guest are 4 Zn at 2.34 to 2.35 Å."}, "B": {"r2SCAN_energy_eV": 0.07, "is": "As 0.8 Å from a site of S, with a displaced S atom 2.2 Å from it. Nearest to the guest are 1 S at 2.20 Å and 3 Zn at 2.33 to 2.37 Å."}, "C": {"r2SCAN_energy_eV": 0.1, "is": "As 0.7 Å from a site of S, with a displaced S atom 2.2 Å from it. Nearest to the guest are 1 S at 2.20 Å and 3 Zn at 2.35 to 2.40 Å."}, "D": {"r2SCAN_energy_eV": 0.51, "is": "As between the sites. Nearest to the guest are 1 Zn at 2.29 Å, 2 S at 2.48 to 2.50 Å and 1 Zn at 2.52 Å."}}, "hops": [{"hop": 1, "between": ["C", "B"], "largest_moves": "As by 2.6 Å, S by 1.6 Å and S by 1.5 Å", "r2SCAN_energies_along_it_eV": [0.12, 0.08, 0.12, 0.4, 0.6, 0.52, 0.19, 0.05], "is_the_highest": true}, {"hop": 2, "between": ["B", "A"], "largest_moves": "S by 3.6 Å, S by 1.0 Å and As by 0.8 Å", "r2SCAN_energies_along_it_eV": [0.04, 0.1, 0.06, 0.23, 0.27, 0.34, 0.34, 0.0]}, {"hop": 3, "between": ["A", "A"], "largest_moves": "S by 2.1 Å", "r2SCAN_energies_along_it_eV": [0.0, 0.12, 0.36, 0.52, 0.36, 0.12, 0.0]}], "a_sequence_of_hops_that_repeats": [1, 1, 2, 3, 2], "at_the_highest_saddle": "Nearest to the guest are 1 Zn at 2.26 Å, 2 S at 2.53 to 2.54 Å and 2 Zn at 2.73 Å."}, "r2SCAN_as_relaxed_by_sites_in_the_supercell_eV": {"64": 0.62, "216": 0.6, "64, for the larger cell's form and saddle": 0.62}, "structures": {"about": "The cells are the host's r²SCAN ones. The atoms are those within 4.5 Å of the guest, in Å from it, as r²SCAN relaxed them. The saddle needn't lie beside the lowest form.", "space_group": "F-43m (216)", "conventional_cell_ang": [[5.389, 0.0, 0.0], [0.0, 5.389, 0.0], [0.0, 0.0, 5.389]], "supercell_ang": [[0.0, -16.167, 0.0], [-16.167, 0.0, 0.0], [0.0, 0.0, -16.167]], "lowest_form": ["As 0.00 0.00 0.00", "Zn -1.18 -1.15 -1.67", "Zn 1.39 1.38 -1.29", "Zn -1.32 1.37 1.37", "Zn 1.36 -1.34 1.37", "S -2.37 -2.45 1.00", "S -2.67 2.77 0.03", "S 2.78 -2.68 0.04", "S 2.78 0.06 -2.70", "S 0.08 2.78 -2.70", "S 2.76 0.03 2.73", "S 0.05 2.76 2.74", "S 0.13 -2.70 -2.81", "S 2.78 2.76 0.02", "S -2.99 -2.39 -0.93", "S -2.69 0.19 -2.89", "S -2.66 0.20 2.93", "S 0.18 -2.70 2.90", "Zn -3.94 1.37 -1.32", "Zn 1.41 -3.96 -1.32", "Zn -1.29 4.06 -1.32", "Zn -1.27 -1.28 4.09", "Zn 4.07 -1.30 -1.32"], "highest_saddle": ["As 0.00 0.00 0.00", "Zn -0.01 -2.26 -0.01", "S 1.73 0.03 1.84", "S -1.73 0.01 -1.85", "Zn -2.51 1.06 0.08", "Zn 2.51 1.07 -0.08", "Zn 0.03 1.19 -2.73", "Zn -0.04 1.20 2.73", "S 1.36 2.64 -1.44", "S -1.37 2.64 1.43", "S 1.43 -3.22 -1.46", "S -1.45 -3.22 1.44", "Zn -0.01 3.87 0.00", "Zn 2.64 -1.60 -2.66", "Zn -2.65 -1.60 2.65", "S 3.99 -0.25 -1.34", "S -4.00 -0.25 1.33", "S -1.35 -0.24 4.03", "S 1.34 -0.24 -4.04", "Zn 2.80 -1.68 2.83", "Zn -2.81 -1.69 -2.85"]}, "warnings_in_any_run_including_those_set_aside": {"cutoff_below_recommended": "The cutoff of 420 eV is below the recommended 500 eV.", "neb_end_point": "The first end point is at least 0.043 eV higher than another geometry on the same side of the energy maximum, so the barrier from this end point is underestimated.", "lost_moment": "An atom or the cell lost its initial magnetic moment."}, "run_times": ["a first look at one charge, with several r²SCAN relaxations side by side, in our DFT code (65 atoms): 592 s on 16 vCPUs (AMD EPYC).", "a stretch of the search, which is many r²SCAN relaxations and elastic bands, in our DFT code, 7 runs (65 to 217 atoms): 3,269 to 6,545 s each on 16 vCPUs (AMD EPYC).", "r²SCAN single point, in our DFT code, 2 runs (65 atoms): 54 s each on 16 vCPUs (AMD EPYC).", "r²SCAN single point, at the higher cutoff and on the finer mesh, in our DFT code, 7 runs (217 atoms): 264 to 381 s each on 16 vCPUs (AMD EPYC).", "relaxations in r²SCAN and then in HSE06, in our DFT code, 3 runs (65 atoms): 176 to 235 s each on 16 vCPUs (AMD EPYC).", "elastic bands in r²SCAN and then in HSE06, with their ends' relaxations, in our DFT code, 4 runs (65 atoms): 814 to 1,097 s each on 16 vCPUs (AMD EPYC).", "HSE06 single point, in our DFT code (65 atoms): 134 s on 16 vCPUs (AMD EPYC).", "r²SCAN single points that test a closed shell against spin-polarised states, in our DFT code (217 atoms): 658 s on 16 vCPUs (AMD EPYC).", "r²SCAN and HSE06 single points that test a closed shell against spin-polarised states, in our DFT code, 2 runs (65 atoms): 494 to 555 s each on 16 vCPUs (AMD EPYC)."]}